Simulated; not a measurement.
{"formula": "Cu3POSe3", "space_group": "Cm", "property": "point defect", "of": {"defect": "Br on Se's site", "site": ["Se", "4b", 0.0346, 0.264, 0.8372]}, "method": {"name": "r²SCAN supercell at one k-point, searched from several starting structures in PBEsol, corrected for its size, and set against HSE06's band edges", "program": "VASP 6.6.1, with our DFT code for the band edges and the permittivity, and pydefect 0.10.1 for the correction"}, "notes": ["The remaining notes are on the crystal's structure and ground state.", "r²SCAN binds monovalent Cu in oxides too weakly against divalent Cu and the metal, by about 0.1 eV for each Cu atom in our test against measurement. So it makes Cu₂O unstable against CuO and Cu, though the real one is stable.", "r²SCAN puts Cu's and Ag's filled d levels too high, so such a compound's gap is typically 0.6 to 1.1 eV too narrow, and can close."], "caution": "Some of these results are doubtful; see the notes after them.", "structure": {"cell": {"a": 8.215, "b": 7.454, "c": 6.353, "beta": 129.07}, "sites": [["Cu", "2a", 0, 0, 0], ["Cu", "4b", 0.1694, 0.282, 0.5932], ["P", "2a", 0.6441, 0, 0.1264], ["O", "2a", 0.5835, 0, 0.31], ["Se", "2a", 0.9981, 0, 0.364], ["Se", "4b", 0.0346, 0.264, 0.8372]], "relaxed_in": "r²SCAN", "starting_structure": "a calculated one from the Open Quantum Materials Database"}, "values": {"host_band_gap_eV": 1.27, "stable_charges": [1, -1], "transition_levels": [{"charges": "+1/-1", "above_valence_band_eV": 0.17, "below_conduction_band_eV": 1.1}], "formation_energy_with_fermi_level_at_valence_band_top_eV": {"+1": 1.3, "-1": 1.64}, "formation_energy_with_fermi_level_in_mid_gap_eV": 1.01, "growth_for_these_energies": {"favours_the_defect": "most", "chemical_potentials_from_elements_at_0_K_eV": {"Br": -1.08, "Se": -0.25}, "in_equilibrium_with": ["the phases into which the crystal would decompose, in its place", "Br₂ gas at 1000 K and 1 bar", "solid CuP₂ from the Materials Project", "solid CuSe from our own calculations", "solid Cu₃PSe₄ from the Materials Project"]}}, "ground_state": {"method": "r²SCAN", "program": "our DFT code", "energy_above_hull_meV_per_atom": 122, "magnetic_order": "none"}, "notes_on_the_results": {"notes": ["Charges from +1 to −1 were calculated, in a supercell of 48 atoms whose images lie 9.9 Å apart. There, at one mean-value k-point, away from Γ, VASP relaxed 13 defect structures with PBEsol, and then, with r²SCAN, the best at each charge that the defect held. A relaxation stops, often at its first step in the second functional, once it is predicted to gain under 4 meV more in the first or 8 meV in the second, and that gain is counted. One that runs out of steps may have up to 50 meV left. The size correction (after Kumagai and Oba) uses a static permittivity of 9.6 to 15.2 by axis. Of two sites it is on the one that is lowest at a charge of +1, by 0.03 eV in PBEsol. Its other charges were started only there, and on another site its levels may differ.", "Aligned by the mean electrostatic potential, HSE06's valence-band top lies 0.58 eV below r²SCAN's, and its conduction-band bottom 0.20 eV above r²SCAN's, whose gap is 0.49 eV with the supercell's settings. Unless it is said below, a deep level stays put while those edges move, so its depth changes by that edge's shift.", "The level (+1/−1) takes more than one electron at once (negative U), and there the charge 0 lies 0.11 eV higher by a hydrogen-like estimate.", "At a charge of +1, it has 3 Cu at 2.41 to 2.69 Å and 1 P at 2.51 Å, where Se had 1 P at 2.28 Å and 3 Cu at 2.32 to 2.41 Å. At a charge of −1, it has 3 Cu at 2.38 to 2.49 Å, where Se had 1 P at 2.28 Å and 3 Cu at 2.32 to 2.41 Å (of which 1 P is now 3.42 Å away), and one P atom has moved 1.1 Å away from the defect's site.", "These energies put the crystal 122 meV per atom above its competing phases of other formulas, so it is taken as level with them, which narrows the chemical potentials' range or fixes them.", "Br₂ and O₂ are taken as no richer than at 1000 K and 1 bar, and all else is at 0 K. No growth is in equilibrium with so unstable a crystal. Its own atoms' chemical potentials are on average 0.12 eV higher than those that are used, and one element's may be many times that, which would shift the formation energies, but not the levels.", "The level (+1/−1) lies inside r²SCAN's own valence band, and would leave the gap if it moved with that edge to HSE06's. Only the nearest neighbours are listed, so longer bonds may be left out."], "on_the_method": {"known_error": "Twenty donors' levels were 0.15 eV from measured ones on average, but the seven deeper than 0.1 eV were 0.4 off and the worst 1.4; formation energies were 0.5 eV off for Schottky and Frenkel pairs, nearly all in halides, and a like calculation of neutral oxygen vacancies was 0.8 eV off."}}, "run_times": {"this_property": ["Our DFT code, r²SCAN single point (8 atoms, 60 k-points): 7 s on 4 vCPUs (Intel Xeon 6975P-C).", "Our DFT code, HSE06 single point with band energies (8 atoms, 5×5×5 k-mesh, bands at 2 k-points): 2.2 min on 16 vCPUs (AMD EPYC).", "Our DFT code, r²SCAN single point with band energies (8 atoms, 128 k-points, bands at 4 k-points): 18 s on 4 vCPUs (Intel Xeon 6975P-C).", "Our DFT code, r²SCAN DFPT Γ-point phonons, permittivity and Born charges with their ground state (8 atoms, 252 k-points, further k-points of its own for the field's response): 2.5 min on 16 vCPUs (AMD EPYC).", "pydefect, finite-size charge corrections, 12 runs: 2 to 3 s each on 4 vCPUs (AMD EPYC), summing to 34 s.", "Its runs, timed or not, include those on the perfect crystal, and any on an element, but not those behind its hull of competing phases."]}}